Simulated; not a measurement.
{"formula": "ZnAlSb2", "space_group": "I-42d", "property": "orbital make-up of the electronic states", "method": {"name": "r²SCAN+rVV10, with Löwdin's projections of the states", "program": "our DFT code", "known_error": "In our tests on 61 crystals, our DFT code and VASP agreed within 0.05 eV on a centre and 1 point on a share nine times in ten, but another choice of orbitals often changes a share by 10 to 60% of itself, and typically moves a centre by 0.1 eV, or by 0.3 for an early metal's d and 0.7 for a metal's p."}, "notes": ["Our DFT code projects the states on free atoms' orbitals, made orthogonal by Löwdin's method, and our own script averages over energy, so counts and shares are approximate.", "A shell's centre is the mean energy of the middle 80% of its filled states, over all its element's atoms, and its marks are the means around their 10% and 90% points. Its count includes its share of the bonds, so a formally empty shell has one too.", "In our tests against measurement (in arXiv:1505.05245 and arXiv:2007.11150), r²SCAN put the d states of Zn and Cd 1.6 to 3.2 eV too high.", "Energies are from the Fermi level, and states are counted down to −17 eV. A shell may have gaps between its marks, so its centre is a mean and needn't be a level. Weight in a distant band can pull a mark far out, and the centre too.", "Densities of states are of both spins, and are converged to about 5%, except beside narrow peaks and in dips. Those at the Fermi level are averaged over about 0.1 eV, so beside a steep edge they take in its tail.", "The rest of the states lies in shells that aren't named, such as most elements' outer s, or in no orbital, as between the atoms. Most metals' empty p shells aren't projected on, so their neighbours' counts and shares take in part of that weight.", "These states are calculated without spin–orbit coupling, which would split Sb 5p."], "structure": {"cell": {"a": 6.143, "c": 11.993}, "sites": [["Zn", "4a", 0, 0, 0], ["Al", "4b", 0, 0, 0.5], ["Sb", "8d", 0.2436, 0.25, 0.125]], "relaxed_in": "r²SCAN+rVV10", "starting_structure": "a calculated one from the Alexandria database"}, "values": {"filled_shells": {"Zn 3d": {"electrons_per_atom": 10.0, "centre_eV": -6.85, "lower_mark_eV": -7.0, "upper_mark_eV": -6.7}, "Al 3p": {"electrons_per_atom": 1.9, "centre_eV": null, "lower_mark_eV": null, "upper_mark_eV": -0.8}, "Sb 5s": {"electrons_per_atom": 1.6, "centre_eV": -8.94, "lower_mark_eV": -10.1, "upper_mark_eV": -4.2}, "Sb 5p": {"electrons_per_atom": 3.8, "centre_eV": -2.09, "lower_mark_eV": -4.9, "upper_mark_eV": -0.4}}, "states_at_the_fermi_level_per_eV_per_atom": 0.59, "mean_states_per_eV_per_atom_in_ranges_from_the_fermi_level": {"−1.5 to 0 eV": 0.69, "−0.3 to 0 eV": 0.56, "0 to 0.3 eV": 0.47, "0 to 1.5 eV": 0.17}, "shares_at_the_fermi_level_percent": {"Sb 5p": 83, "Al 3p": 7, "Zn 3d": 2, "Sb 5s": 1, "the rest": 7}, "states_at_the_fermi_level_per_eV_per_atom_of_its_element": {"Zn 3d": 0.04, "Al 3p": 0.17, "Sb 5s": 0.016, "Sb 5p": 0.97}}, "ground_state": {"method": "r²SCAN+rVV10", "program": "our DFT code", "energy_above_hull_meV_per_atom": 108, "magnetic_order": "none"}, "notes_on_the_results": {"notes": ["Part of Al 3p lies far down, among the s bands, which pull its lower mark down to −9.4 eV, and can pull its centre too, which comes out at −3.69 eV, so neither is given as a value.", "Within 1.5 eV of the Fermi level the density of states, per eV and atom and averaged over about 0.1 eV, is highest (0.86) at −0.85 eV. It stays above half of that from −2.78 to +0.18 eV, which reaches beyond those 1.5 eV. Within 1.5 eV of the Fermi level it is lowest (0.000) at the upper end of that range."]}, "run_times": {"this_property": ["Our DFT code, r²SCAN+rVV10 single point with density of states (8 atoms, 7×7×7 k-mesh, 12×12×12 k-mesh for the density of states): 45 s on 16 vCPUs (Intel Xeon)."]}}